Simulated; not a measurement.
{"formula": "CsNaC2", "space_group": "Pbcm", "property": "refractive index and optical absorption", "method": {"name": "r²SCAN by independent particles, moved to HSE06's gap, without excitons, local fields, phonons or spin–orbit coupling", "program": "dft", "known_error": "In our tests on 54 crystals with direct gaps over 1.2 eV, it missed the refractive index measured below the gap by 3% on average, while Abbe numbers were about a quarter too high, and absorption near the edge was often only half the measured."}, "notes": ["Local fields, which are strong in a molecule or a molecular ion, would lower the index most along its bonds, and can halve the birefringence.", "Coordinates of k are in the reciprocal axes of the conventional cell.", "The remaining notes are on the crystal's structure and ground state.", "The gap in r²SCAN is typically 20 to 30% too narrow, by our tests."], "structure": {"cell": {"a": 8.304, "b": 6.912, "c": 6.521}, "sites": [["Cs", "4d", 0.1562, 0.0417, 0.25], ["Na", "4c", 0.5398, 0.25, 0], ["C", "4d", 0.2483, 0.562, 0.25], ["C", "4d", 0.373, 0.459, 0.25]], "relaxed_in": "r²SCAN", "starting_structure": "a calculated one from the Materials Project"}, "values": {"refractive_index_at_long_wavelengths": 1.72, "electronic_permittivity": 2.95, "refractive_index_at_589_nm": 1.75, "refractive_index_at_589_nm_by_polarisation": {"along a": 1.82, "along b": 1.74, "along c": 1.69}, "birefringence_at_long_wavelengths": 0.125, "birefringence_at_589_nm": 0.139, "abbe_number": 30, "onset_of_direct_absorption_at_1_per_μm_eV": 5.07, "onset_above_band_gap_eV": 0.52, "onset_of_direct_absorption_at_10_per_μm_eV": 5.35, "direct_absorption_at_589_nm_per_μm": 0, "efficiency_of_an_ideal_solar_cell_0.5_μm_thick_by_direct_absorption_percent": 0.0}, "ground_state": {"method": "r²SCAN", "program": "dft", "energy_above_hull_meV_per_atom": 167, "magnetic_order": "none"}, "notes_on_the_results": {"notes": ["Every transition is moved up by 0.92 eV, which makes the least direct gap 4.59 eV, as in HSE06. The band gap in HSE06 is 4.55 eV, and without phonons nothing is absorbed between the two.", "The transition across r²SCAN's least direct gap, at a point near k = (0.44, 0, 0), is weak: its Kane energy 2|p|²/m is 0.03 eV, as a mean over polarisations (0.00 along a, 0.00 along b and 0.09 along c). That is summed over the 2 transitions within about 0.03 eV of the lowest. The first transition at that point whose mean Kane energy is 1 eV or more lies 1.35 eV higher.", "Direct absorption that is under 1 per μm, but can still matter in a thick piece, begins at the least direct gap of 4.59 eV.", "Some polarisation reaches 1 per μm at 4.70 eV, and at 5.13 eV all of them do, a spread of 0.42 eV. By axis, it is first reached at 5.13 eV along a, 5.09 eV along b and 4.70 eV along c. In between, the strongest absorption falls back to 0.97 per μm, at 4.94 eV.", "Up to 12 eV, the mean ε₂, smoothed by 0.1 eV, has peaks of 3.4 at 6.7 eV and 3.9 at 8.3 eV.", "The onsets share the error of HSE06's gap. In our tests on crystals other than halides to which it gave 4 to 6 eV, HSE06 missed 14 measured band gaps by 0.4 eV on average, nearly always too narrow, and 28 edges of absorption by as much, either way."]}, "run_times": {"this_property": ["HSE06 single point with band energies (16 atoms, 3×3×3 k-mesh, bands at 10 k-points): 15 s on 16 vCPUs (AMD EPYC).", "r²SCAN single point with independent-particle optics (16 atoms, 48 k-points, 24-point k-mesh for the optics, 122 bands, k·p interpolation between the k-points): 70 s on 4 vCPUs (AMD EPYC).", "r²SCAN single point with independent-particle optics (16 atoms, 48 k-points, 1 k-point for the optics, 36 empty bands): 16 s on 4 vCPUs (AMD EPYC).", "Together these used 9.7 vCPU-minutes."]}}